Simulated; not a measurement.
{"formula": "Cs4AgAuO", "space_group": "P2_1/m", "property": "orbital make-up of the electronic states", "method": {"name": "r²SCAN, with Löwdin's projections of the states", "program": "our DFT code", "known_error": "In our tests on 61 crystals, our DFT code and VASP agreed within 0.05 eV on a centre and 1 point on a share nine times in ten, but another choice of orbitals often changes a share by 10 to 60% of itself, and typically moves a centre by 0.1 eV, or by 0.3 for an early metal's d and 0.7 for a metal's p."}, "notes": ["Our DFT code projects the states on free atoms' orbitals, made orthogonal by Löwdin's method, and our own script averages over energy, so counts and shares are approximate.", "A shell's centre is the mean energy of the middle 80% of its filled states, over all its element's atoms, and its marks are the means around their 10% and 90% points. Its count includes its share of the bonds, so a formally empty shell has one too.", "What a shell has below the lowest energy that is counted, as in the 2s bands of N, O and F, is left out, so its count can be short.", "Energies are from the valence-band top, and states are counted down to −12 eV, or −17 for Cs 5p. A shell may have gaps between its marks, so its centre is a mean and needn't be a level. Weight in a distant band can pull a mark far out, and the centre too.", "The shares of the highest filled and the lowest empty state are means over any states that are degenerate with them. Those within 0.3 eV can differ, since a flatter band nearby can outweigh that state.", "The empty d shell of Cs isn't projected on, so the other atoms' shares take in part of that weight.", "These states are calculated without spin–orbit coupling, which would split Au 5d and Cs 5p.", "The remaining notes are on the crystal's structure and ground state.", "r²SCAN puts Cu's and Ag's filled d levels too high, so such a compound's gap is typically 0.6 to 1.1 eV too narrow, and can close."], "caution": "The crystal's structure or ground state is in some doubt; see the notes after the results.", "structure": {"cell": {"a": 7.506, "b": 8.063, "c": 11.328, "beta": 112.38}, "sites": [["Cs", "2e", 0.1323, 0.25, 0.4578], ["Cs", "2e", 0.0861, 0.25, 0.8397], ["Cs", "4f", 0.5398, -0.0008, 0.7679], ["Ag", "2e", 0.8173, 0.25, 0.0888], ["Au", "2e", 0.6796, 0.25, 0.5302], ["O", "2e", 0.3064, 0.25, 0.7103]], "relaxed_in": "r²SCAN", "starting_structure": "a calculated one from the Alexandria database"}, "values": {"filled_shells": {"Cs 5p": {"electrons_per_atom": 5.9, "centre_eV": -8.65, "lower_mark_eV": -9.0, "upper_mark_eV": -8.2}, "Ag 4d": {"electrons_per_atom": 10.0, "centre_eV": -3.02, "lower_mark_eV": -3.0, "upper_mark_eV": -3.0}, "Au 5d": {"electrons_per_atom": 10.0, "centre_eV": -2.51, "lower_mark_eV": -2.6, "upper_mark_eV": -2.4}, "O 2p": {"electrons_per_atom": 5.4, "centre_eV": -0.25, "lower_mark_eV": -1.6, "upper_mark_eV": -0.1}}, "shares_within_0.3_eV_of_the_valence_band_top_percent": {"O 2p": 79, "the rest": 21}, "shares_within_0.3_eV_of_the_conduction_band_bottom_percent": {"O 2p": 2, "the rest": 97}, "shares_of_the_highest_filled_state_percent": {"O 2p": 60, "the rest": 40}, "shares_of_the_lowest_empty_state_percent": {"O 2p": 3, "the rest": 97}}, "ground_state": {"method": "r²SCAN", "program": "our DFT code", "energy_above_hull_meV_per_atom": 93, "magnetic_order": "none"}, "notes_on_the_results": {"notes": ["The highest energy at which Cs 5p holds most of the states is −7.94 eV, and the next band begins 4.85 eV above that.", "The rest of the states lies in shells that aren't named, such as most elements' outer s, or in no orbital, as between the atoms. At the conduction-band bottom and highest filled state it is so large that the named shells are a poor description. Most metals' empty p shells aren't projected on, so their neighbours' counts and shares take in part of that weight.", "The remaining notes are on the crystal's structure and ground state.", "The crystal's relaxation moved far from the starting structure."]}, "run_times": {"this_property": ["Our DFT code, r²SCAN single point with density of states (14 atoms, 36 k-points, 336-point k-mesh for the density of states): 64 s on 16 vCPUs (Intel Xeon)."]}}